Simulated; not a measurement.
{"formula": "C17H16ClN2O2P", "space_group": "P-1", "property": "electric field gradients and quadrupole couplings", "method": {"name": "r²SCAN+rVV10", "program": "dft", "known_error": "In our tests on 74 crystals, 83 quadrupole couplings of various elements lay typically 10% from the measured ones, and within 25% four times in five, though small ones can be far off."}, "notes": ["The gradients are for atoms at rest. Vzz is the tensor's principal value of largest size. A coupling is the size of eQVzz/h, for the isotope's tabulated quadrupole moment Q (Stone, IAEA, INDC(NDS)-0833, 2021). A site's number counts its element's sites in the structure's order.", "Our tests had no ²H, and no ¹⁴N in a molecule. Where water or a CH₃, NH₃ or NH₄ group turns, a measured coupling is an average, and can be far smaller.", "The remaining notes are on the crystal's structure and ground state.", "In a crystal of molecules, the gap in r²SCAN+rVV10 was typically 35 to 45% narrower than by G₀W₀ in our tests."], "caution": "Some of these results are doubtful; see the notes after them.", "values": {"sites": {"C1": {"Vzz_1e21_V_per_m2": 2.93, "asymmetry": 0.19}, "C2": {"Vzz_1e21_V_per_m2": 2.7, "asymmetry": 0.07}, "C3": {"Vzz_1e21_V_per_m2": 3.08, "asymmetry": 0.07}, "C4": {"Vzz_1e21_V_per_m2": 3.0, "asymmetry": 0.13}, "C5": {"Vzz_1e21_V_per_m2": 3.0, "asymmetry": 0.13}, "C6": {"Vzz_1e21_V_per_m2": 3.34, "asymmetry": 0.05}, "C7": {"Vzz_1e21_V_per_m2": 3.19, "asymmetry": 0.07}, "C8": {"Vzz_1e21_V_per_m2": 3.07, "asymmetry": 0.12}, "C9": {"Vzz_1e21_V_per_m2": 2.84, "asymmetry": 0.02}, "C10": {"Vzz_1e21_V_per_m2": 3.04, "asymmetry": 0.72}, "C11": {"Vzz_1e21_V_per_m2": -2.5, "asymmetry": 0.86}, "C12": {"Vzz_1e21_V_per_m2": -2.83, "asymmetry": 0.69}, "C13": {"Vzz_1e21_V_per_m2": 3.41, "asymmetry": 0.01}, "C14": {"Vzz_1e21_V_per_m2": 3.57, "asymmetry": 0.24}, "C15": {"Vzz_1e21_V_per_m2": 1.69, "asymmetry": 0.59}, "C16": {"Vzz_1e21_V_per_m2": 3.04, "asymmetry": 0.17}, "C17": {"Vzz_1e21_V_per_m2": 3.12, "asymmetry": 0.05}, "H1": {"Vzz_1e21_V_per_m2": 2.89, "asymmetry": 0.06, "isotope": "2H", "quadrupole_coupling_size_MHz": 0.2, "highest_NQR_line_MHz": 0.153}, "H2": {"Vzz_1e21_V_per_m2": 2.93, "asymmetry": 0.06, "isotope": "2H", "quadrupole_coupling_size_MHz": 0.202, "highest_NQR_line_MHz": 0.155}, "H3": {"Vzz_1e21_V_per_m2": 2.87, "asymmetry": 0.05, "isotope": "2H", "quadrupole_coupling_size_MHz": 0.198, "highest_NQR_line_MHz": 0.151}, "H4": {"Vzz_1e21_V_per_m2": 2.95, "asymmetry": 0.19, "isotope": "2H", "quadrupole_coupling_size_MHz": 0.204, "highest_NQR_line_MHz": 0.163}, "H5": {"Vzz_1e21_V_per_m2": 2.83, "asymmetry": 0.22, "isotope": "2H", "quadrupole_coupling_size_MHz": 0.196, "highest_NQR_line_MHz": 0.158}, "H6": {"Vzz_1e21_V_per_m2": 2.89, "asymmetry": 0.05, "isotope": "2H", "quadrupole_coupling_size_MHz": 0.2, "highest_NQR_line_MHz": 0.152}, "H7": {"Vzz_1e21_V_per_m2": 2.88, "asymmetry": 0.06, "isotope": "2H", "quadrupole_coupling_size_MHz": 0.199, "highest_NQR_line_MHz": 0.152}, "H8": {"Vzz_1e21_V_per_m2": 2.9, "asymmetry": 0.04, "isotope": "2H", "quadrupole_coupling_size_MHz": 0.2, "highest_NQR_line_MHz": 0.152}, "H9": {"Vzz_1e21_V_per_m2": 2.82, "asymmetry": 0.09, "isotope": "2H", "quadrupole_coupling_size_MHz": 0.195, "highest_NQR_line_MHz": 0.151}, "H10": {"Vzz_1e21_V_per_m2": 2.88, "asymmetry": 0.06, "isotope": "2H", "quadrupole_coupling_size_MHz": 0.199, "highest_NQR_line_MHz": 0.152}, "H11": {"Vzz_1e21_V_per_m2": 2.91, "asymmetry": 0.09, "isotope": "2H", "quadrupole_coupling_size_MHz": 0.201, "highest_NQR_line_MHz": 0.155}, "H12": {"Vzz_1e21_V_per_m2": 2.81, "asymmetry": 0.05, "isotope": "2H", "quadrupole_coupling_size_MHz": 0.194, "highest_NQR_line_MHz": 0.148}, "H13": {"Vzz_1e21_V_per_m2": 2.88, "asymmetry": 0.05, "isotope": "2H", "quadrupole_coupling_size_MHz": 0.199, "highest_NQR_line_MHz": 0.152}, "H14": {"Vzz_1e21_V_per_m2": 1.54, "asymmetry": 0.32, "isotope": "2H", "quadrupole_coupling_size_MHz": 0.106, "highest_NQR_line_MHz": 0.088}, "H15": {"Vzz_1e21_V_per_m2": 2.86, "asymmetry": 0.04, "isotope": "2H", "quadrupole_coupling_size_MHz": 0.198, "highest_NQR_line_MHz": 0.151}, "H16": {"Vzz_1e21_V_per_m2": 2.83, "asymmetry": 0.04, "isotope": "2H", "quadrupole_coupling_size_MHz": 0.195, "highest_NQR_line_MHz": 0.149}, "P": {"Vzz_1e21_V_per_m2": -0.86, "asymmetry": 0.87}, "O1": {"Vzz_1e21_V_per_m2": 7.61, "asymmetry": 0.37, "isotope": "17O", "quadrupole_coupling_size_MHz": 4.71, "highest_NQR_line_MHz": 1.38}, "O2": {"Vzz_1e21_V_per_m2": 7.59, "asymmetry": 0.36, "isotope": "17O", "quadrupole_coupling_size_MHz": 4.7, "highest_NQR_line_MHz": 1.38}, "N1": {"Vzz_1e21_V_per_m2": -6.59, "asymmetry": 0.54, "isotope": "14N", "quadrupole_coupling_size_MHz": 3.26, "highest_NQR_line_MHz": 2.88}, "N2": {"Vzz_1e21_V_per_m2": 4.04, "asymmetry": 0.41, "isotope": "14N", "quadrupole_coupling_size_MHz": 2.0, "highest_NQR_line_MHz": 1.71}, "Cl": {"Vzz_1e21_V_per_m2": 36.7, "asymmetry": 0.06, "Vzz_axis": "towards a neighbouring C", "isotope": "35Cl", "quadrupole_coupling_size_MHz": 72.6, "highest_NQR_line_MHz": 36.3}}}, "structure": {"cell": {"a": 6.846, "b": 8.45, "c": 14.235, "alpha": 83.11, "beta": 81.22, "gamma": 77.93}, "sites": [["C", "2i", 0.0138, 0.2682, 0.0146], ["C", "2i", 0.0516, 0.0894, 0.1592], ["C", "2i", 0.1271, 0.1966, 0.0871], ["C", "2i", 0.1384, 0.9454, 0.8432], ["C", "2i", 0.1568, 0.6735, 0.242], ["C", "2i", 0.1737, 0.7689, 0.9879], ["C", "2i", 0.2245, 0.5138, 0.2199], ["C", "2i", 0.2491, 0.8768, 0.9169], ["C", "2i", 0.2872, 0.7841, 0.225], ["C", "2i", 0.3057, 0.6784, 0.5559], ["C", "2i", 0.3639, 0.1703, 0.4851], ["C", "2i", 0.3754, 0.7406, 0.6257], ["C", "2i", 0.4243, 0.4623, 0.1819], ["C", "2i", 0.4013, 0.694, 0.4615], ["C", "2i", 0.4367, 0.2304, 0.5589], ["C", "2i", 0.444, 0.4294, 0.8343], ["C", "2i", 0.4874, 0.7314, 0.1863], ["H", "2i", 0.0018, 0.7126, 0.2733], ["H", "2i", 0.0715, 0.3531, 0.9595], ["H", "2i", 0.1232, 0.4284, 0.2327], ["H", "2i", 0.1267, 0.0807, 0.5645], ["H", "2i", 0.1577, 0.0596, 0.4421], ["H", "2i", 0.2013, 0.0252, 0.7865], ["H", "2i", 0.2612, 0.7135, 0.0448], ["H", "2i", 0.2739, 0.2246, 0.0887], ["H", "2i", 0.3061, 0.7377, 0.6992], ["H", "2i", 0.288, 0.4715, 0.8631], ["H", "2i", 0.3629, 0.2152, 0.6314], ["H", "2i", 0.3455, 0.6477, 0.4052], ["H", "2i", 0.3954, 0.9065, 0.9178], ["H", "2i", 0.4168, 0.1398, 0.3377], ["H", "2i", 0.4114, 0.1829, 0.8273], ["H", "2i", 0.477, 0.337, 0.1663], ["P", "2i", 0.1958, 0.9925, 0.2539], ["O", "2i", 0.0548, 0.99, 0.3464], ["O", "2i", 0.3762, 0.0715, 0.2497], ["N", "2i", 0.2087, 0.0955, 0.4988], ["N", "2i", 0.4628, 0.1883, 0.3954], ["Cl", "2i", 0.1032, 0.5824, 0.5847]], "relaxed_in": "r²SCAN+rVV10", "starting_structure": "a measured one from the Crystallography Open Database"}, "ground_state": {"method": "r²SCAN+rVV10", "program": "dft", "energy_above_hull_meV_per_atom": 205, "magnetic_order": "none"}, "notes_on_the_results": {"notes": ["By Löwdin's projections, Cl's p orbital along the axis of Vzz holds 1.25 electrons, and the two across it 1.94 each on average. These counts move charge from anions to cations, so they compare only between sites with like neighbours, and to about 0.03 electron. In our tests such counts followed large changes of a gradient, but not always those of about 10%.", "Where the asymmetry is near 1, Vzz's sign and axis say little."]}, "run_times": {"this_property": ["r²SCAN+rVV10 single point with electric field gradients (78 atoms, 60 k-points): 47 s on 16 vCPUs (Intel Xeon).", "r²SCAN+rVV10 single point (78 atoms, 60 k-points): 41 s on 16 vCPUs (AMD EPYC).", "Together these used 23 vCPU-minutes."]}}